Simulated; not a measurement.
{"formula": "Cu5AgAu4", "space_group": "Pmmm", "property": "Bader charges", "method": {"name": "r²SCAN, with Bader's analysis of the density", "program": "our DFT code", "known_error": "In our tests on over 100 crystals, our DFT code's and VASP's mean charges of an element differed by 0.01 e in the median, and by about 0.3 e at most, in perchlorates, where our DFT code's match a calculation with all the electrons."}, "notes": ["Sites are numbered by element in the order of the structure's list, and are given only where an element's atoms differ by 0.05 e or more.", "A Bader charge is not an oxidation state: in a salt it's usually smaller, and in an alloy it also counts how the atoms share the space.", "Our own script averages the atoms' charges, and gives any maximum of the density on a bond between two like atoms of a non-metal or metalloid to those atoms.", "Electrons between the atoms, as in an electride, count as an atom's unless the density has a maximum there.", "The values leave out spin–orbit coupling."], "values": {"mean_charges_e": {"Cu": 0.31, "Ag": -0.05, "Au": -0.38}, "charges_of_unlike_sites_e": {"Cu1": 0.36, "Cu2": 0.36, "Cu3": 0.25}, "mean_basin_volumes_Å3": {"Cu": 11.3, "Ag": 16.1, "Au": 18.1}}, "structure": {"cell": {"a": 2.848, "b": 3.557, "c": 14.316}, "sites": [["Cu", "1a", 0, 0, 0], ["Cu", "2q", 0, 0, 0.2003], ["Cu", "2q", 0, 0, 0.3995], ["Ag", "1h", 0.5, 0.5, 0.5], ["Au", "2t", 0.5, 0.5, 0.1002], ["Au", "2t", 0.5, 0.5, 0.3011]], "relaxed_in": "r²SCAN", "starting_structure": "a calculated one from the Alexandria database"}, "ground_state": {"method": "r²SCAN", "program": "our DFT code", "energy_above_hull_meV_per_atom": 32, "magnetic_order": "none"}, "run_times": {"this_property": ["Our DFT code, r²SCAN single point with Bader charges (10 atoms, 630 k-points): 50 s on 4 vCPUs (AMD EPYC)."]}}